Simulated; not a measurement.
{"material": "V(110) on TiSi₂(111) (C49 structure)", "family": "metal films on ceramics with which they would react", "design": {"metal": "V(110)", "substrate": "C49-TiSi2(111)"}, "interface": "V(110) on TiSi₂(111) (C49 structure)", "metal_structure": "bcc", "model": "A clean film on a clean face, at 0 K. It is strained to a common cell with at least six of its atoms to a layer, and never to a smaller one or a multiple of that, even where the two lattices match, so it usually meets the face at many different sites. The work of adhesion is the work to part them, or twice the metal's surface energy if that is less. The contact angle follows from it by the Young–Dupré equation.", "method": "r²SCAN+rVV10 with PAW at 450 eV, in the DFT code. The learned potential PET-MAD searched for the face's reconstruction and the film's placing, and DFT relaxed the lowest that it found, with the ceramic's lower half held and the film's outer layers rigid. There is no dipole correction. Each material's crystal and surface energy, and an insulator's band edges, were calculated once beforehand, and aren't among this design's timed runs.", "check_against_measurements": {"summary": "This method failed its check. On 45 pairs that would react, changes in the work of adhesion were 1.3 J/m² from those of liquid drops, mostly read at second hand, where 0.45 was allowed and predicting none gives 0.94. Under half of the large changes had the right sign. The drops' works were divided by 0.78, for temperature. A real drop lies on the products of its reaction, while this film lies on the unreacted crystal. The angle was not scored, and the height and any barrier are unchecked.", "properties": {}}, "work_of_adhesion_J_per_m2": 4.43, "work_to_part_J_per_m2": 4.43, "work_to_part_before_sides_relax_J_per_m2": 5.17, "work_to_part_by_PET_MAD_J_per_m2": 4.12, "given_back_as_sides_relax_J_per_m2": {"film": 0.5, "ceramic": 0.24}, "contact_angle_degrees": 59, "metal_surface_energy_J_per_m2": 2.92, "ceramic_surface_energy_mean_of_both_faces_J_per_m2": 1.95, "first_layer_above_highest_ceramic_atom_angstrom": 1.64, "first_layer_to_nearest_ceramic_atom": {"V–Si": {"least_angstrom": 2.35, "mean_angstrom": 2.49, "film_atoms": 16, "film_atoms_near_the_least": 15, "near_means_within_angstrom": 0.35}, "V–Ti": {"least_angstrom": 2.65, "mean_angstrom": 3.17, "film_atoms": 16, "film_atoms_near_the_least": 4, "near_means_within_angstrom": 0.35}}, "in_the_top_angstrom_of_a_cell_of_the_bare_face": "3 Si and 1 Ti", "area_angstrom2": 102.9, "film_principal_strains": [0.0159, 0.0114], "angle_as_laid_between_film_shortest_in_plane_bond_and_face_shortest_repeat_degrees": 29.5, "k_mesh": [5, 2, 1], "crystals": ["TiSi₂ is indexed in Cmcm, with a = 3.521 Å, b = 13.469 Å, c = 3.562 Å, as DFT relaxed it. It started from the Materials Project's entry mp-1077503, which PET-MAD relaxed first."], "structure_relaxed_by_PET_MAD": {"cell_angstrom": [[0.891, 4.929, 0.0], [-19.992, 4.929, 0.0], [0.0, 0.0, 28.109]], "elements": ["Si", "Si", "Si", "Ti", "Ti", "Ti", "Ti", "Ti", "Ti", "Si", "Si", "Si", "Si", "Si", "Si", "Si", "Si", "Si", "Si", "Si", "Si", "Ti", "Ti", "Ti", "Ti", "Ti", "Ti", "Si", "Si", "Si", "Si", "Si", "Si", "Si", "Si", "Si", "Si", "Si", "Si", "Ti", "Ti", "Ti", "Ti", "Ti", "Ti", "Si", "Si", "Si", "Si", "Si", "Si", "Si", "Si", "Si", "Si", "Si", "Si", "Ti", "Ti", "Ti", "Ti", "Ti", "Ti", "Si", "Si", "Si", "Si", "Si", "Si", "Si", "Si", "Si", "V", "V", "V", "V", "V", "V", "V", "V", "V", "V", "V", "V", "V", "V", "V", "V", "V", "V", "V", "V", "V", "V", "V", "V", "V", "V", "V", "V", "V", "V", "V", "V", "V", "V", "V", "V", "V", "V", "V", "V", "V", "V", "V", "V", "V", "V", "V", "V", "V", "V", "V", "V", "V", "V", "V", "V", "V", "V", "V", "V", "V", "V", "V", "V"], "positions_angstrom": [[-6.299, 2.991, 5.5], [-12.369, 7.92, 5.5], [-19.33, 7.92, 5.5], [-0.333, 0.614, 5.846], [-6.404, 5.543, 5.846], [-13.364, 5.543, 5.846], [-3.916, 3.774, 6.572], [-10.877, 3.774, 6.572], [-16.947, 8.703, 6.572], [-4.792, 1.391, 6.356], [-10.863, 6.321, 6.356], [-17.823, 6.321, 6.356], [-1.493, 4.621, 7.154], [-8.454, 4.621, 7.154], [-15.415, 4.621, 7.154], [-1.939, 2.167, 7.19], [-8.01, 7.096, 7.19], [-14.97, 7.096, 7.19], [-5.417, 5.363, 8.098], [-12.378, 5.363, 8.098], [-19.339, 5.363, 8.098], [0.478, 2.98, 8.179], [-6.482, 2.98, 8.179], [-12.553, 7.91, 8.179], [-3.852, 1.244, 8.912], [-9.922, 6.174, 8.912], [-16.883, 6.174, 8.912], [-3.904, 3.794, 9.05], [-10.864, 3.794, 9.05], [-16.935, 8.723, 9.05], [-1.472, 2.079, 9.744], [-8.432, 2.079, 9.744], [-14.502, 7.008, 9.744], [-1.036, 4.545, 9.746], [-7.997, 4.545, 9.746], [-14.958, 4.545, 9.746], [-5.497, 2.828, 10.564], [-11.586, 7.758, 10.57], [-18.538, 7.732, 10.44], [-5.601, 5.388, 10.688], [-12.607, 5.385, 10.698], [-19.545, 5.379, 10.611], [-2.915, 3.644, 11.438], [-9.902, 3.632, 11.457], [-15.993, 8.534, 11.366], [-3.958, 1.279, 11.514], [-10.099, 6.198, 11.551], [-17.03, 6.164, 11.437], [-0.55, 4.493, 12.189], [-7.509, 4.458, 12.224], [-14.565, 4.438, 12.202], [-0.99, 2.032, 12.167], [-7.961, 2.008, 12.214], [-14.14, 6.905, 12.22], [-4.488, 5.208, 13.168], [-11.638, 5.236, 13.172], [-18.569, 5.252, 13.019], [-5.478, 2.843, 13.159], [-11.732, 7.781, 13.193], [-18.616, 7.784, 12.854], [-2.796, 1.162, 13.814], [-8.984, 6.058, 13.852], [-16.123, 6.011, 13.788], [-2.904, 3.707, 14.282], [-10.222, 3.688, 14.288], [-16.594, 8.55, 14.212], [-0.126, 1.667, 14.464], [-6.477, 6.629, 14.54], [-13.793, 6.715, 14.598], [-0.13, 4.16, 14.567], [-7.225, 4.196, 14.584], [-14.302, 4.264, 14.558], [-10.422, 7.591, 16.245], [-9.624, 5.195, 16.31], [-7.914, 7.79, 16.274], [-12.863, 7.843, 16.47], [-12.069, 5.192, 15.752], [-15.513, 7.912, 16.239], [-13.932, 10.439, 16.507], [-19.312, 10.227, 16.503], [-18.37, 7.792, 16.036], [-16.594, 10.264, 16.226], [-22.021, 10.033, 16.266], [-21.214, 7.683, 16.362], [-24.564, 10.157, 15.757], [-22.876, 12.465, 16.255], [-27.13, 10.365, 16.57], [-25.311, 12.716, 16.357], [-9.638, 9.003, 18.336], [-8.805, 6.574, 18.434], [-7.947, 4.051, 18.457], [-12.165, 9.077, 18.371], [-11.359, 6.511, 18.345], [-14.833, 9.05, 18.398], [-13.943, 6.613, 18.433], [-18.33, 11.498, 18.354], [-17.458, 9.039, 18.283], [-16.607, 6.588, 18.317], [-21.044, 11.431, 18.403], [-20.15, 8.963, 18.41], [-23.622, 11.416, 18.341], [-22.778, 8.968, 18.344], [-26.146, 11.494, 18.431], [-25.305, 9.01, 18.333], [-10.527, 7.786, 20.505], [-9.667, 5.321, 20.505], [-7.917, 7.786, 20.505], [-13.137, 7.786, 20.505], [-12.278, 5.321, 20.505], [-15.748, 7.786, 20.505], [-13.997, 10.251, 20.505], [-19.218, 10.251, 20.505], [-18.358, 7.786, 20.505], [-16.607, 10.251, 20.505], [-21.828, 10.251, 20.505], [-20.968, 7.786, 20.505], [-24.438, 10.251, 20.505], [-22.688, 12.715, 20.505], [-27.049, 10.251, 20.505], [-25.298, 12.715, 20.505], [-9.652, 9.018, 22.609], [-8.792, 6.554, 22.609], [-7.932, 4.089, 22.609], [-12.262, 9.018, 22.609], [-11.402, 6.554, 22.609], [-14.872, 9.018, 22.609], [-14.013, 6.554, 22.609], [-18.342, 11.483, 22.609], [-17.483, 9.018, 22.609], [-16.623, 6.554, 22.609], [-20.953, 11.483, 22.609], [-20.093, 9.018, 22.609], [-23.563, 11.483, 22.609], [-22.703, 9.018, 22.609], [-26.174, 11.483, 22.609], [-25.314, 9.018, 22.609]]}, "structure_relaxed_by_DFT": {"cell_angstrom": [[0.891, 4.929, 0.0], [-19.992, 4.929, 0.0], [0.0, 0.0, 28.109]], "elements": ["Si", "Si", "Si", "Ti", "Ti", "Ti", "Ti", "Ti", "Ti", "Si", "Si", "Si", "Si", "Si", "Si", "Si", "Si", "Si", "Si", "Si", "Si", "Ti", "Ti", "Ti", "Ti", "Ti", "Ti", "Si", "Si", "Si", "Si", "Si", "Si", "Si", "Si", "Si", "Si", "Si", "Si", "Ti", "Ti", "Ti", "Ti", "Ti", "Ti", "Si", "Si", "Si", "Si", "Si", "Si", "Si", "Si", "Si", "Si", "Si", "Si", "Ti", "Ti", "Ti", "Ti", "Ti", "Ti", "Si", "Si", "Si", "Si", "Si", "Si", "Si", "Si", "Si", "V", "V", "V", "V", "V", "V", "V", "V", "V", "V", "V", "V", "V", "V", "V", "V", "V", "V", "V", "V", "V", "V", "V", "V", "V", "V", "V", "V", "V", "V", "V", "V", "V", "V", "V", "V", "V", "V", "V", "V", "V", "V", "V", "V", "V", "V", "V", "V", "V", "V", "V", "V", "V", "V", "V", "V", "V", "V", "V", "V", "V", "V", "V", "V"], "positions_angstrom": [[-6.299, 2.991, 5.5], [-12.369, 7.92, 5.5], [-19.33, 7.92, 5.5], [-0.333, 0.614, 5.846], [-6.404, 5.543, 5.846], [-13.364, 5.543, 5.846], [-3.916, 3.774, 6.572], [-10.877, 3.774, 6.572], [-16.947, 8.703, 6.572], [-4.792, 1.391, 6.356], [-10.863, 6.321, 6.356], [-17.823, 6.321, 6.356], [-1.493, 4.621, 7.154], [-8.454, 4.621, 7.154], [-15.415, 4.621, 7.154], [-1.939, 2.167, 7.19], [-8.01, 7.096, 7.19], [-14.97, 7.096, 7.19], [-5.417, 5.363, 8.098], [-12.378, 5.363, 8.098], [-19.339, 5.363, 8.098], [0.478, 2.98, 8.179], [-6.482, 2.98, 8.179], [-12.553, 7.91, 8.179], [-3.852, 1.244, 8.912], [-9.922, 6.174, 8.912], [-16.883, 6.174, 8.912], [-3.904, 3.794, 9.05], [-10.864, 3.794, 9.05], [-16.935, 8.723, 9.05], [-1.472, 2.079, 9.744], [-8.432, 2.079, 9.744], [-14.502, 7.008, 9.744], [-1.036, 4.545, 9.746], [-7.997, 4.545, 9.746], [-14.958, 4.545, 9.746], [-5.483, 2.825, 10.581], [-11.581, 7.761, 10.579], [-18.526, 7.735, 10.468], [-5.586, 5.377, 10.681], [-12.59, 5.374, 10.694], [-19.533, 5.37, 10.608], [-2.92, 3.639, 11.451], [-9.907, 3.632, 11.464], [-15.995, 8.535, 11.381], [-3.951, 1.275, 11.525], [-10.098, 6.199, 11.541], [-17.023, 6.165, 11.46], [-0.54, 4.473, 12.198], [-7.5, 4.451, 12.218], [-14.552, 4.422, 12.213], [-0.998, 2.008, 12.175], [-7.957, 1.993, 12.213], [-14.122, 6.895, 12.226], [-4.475, 5.195, 13.15], [-11.623, 5.231, 13.145], [-18.558, 5.25, 13.024], [-5.484, 2.83, 13.185], [-11.708, 7.774, 13.211], [-18.613, 7.768, 12.907], [-2.811, 1.131, 13.837], [-8.984, 6.061, 13.842], [-16.099, 5.997, 13.818], [-2.934, 3.678, 14.261], [-10.196, 3.693, 14.246], [-16.556, 8.553, 14.184], [-0.148, 1.626, 14.482], [-6.472, 6.603, 14.544], [-13.768, 6.743, 14.61], [-0.18, 4.116, 14.599], [-7.289, 4.174, 14.596], [-14.27, 4.297, 14.584], [-10.402, 7.561, 16.186], [-9.604, 5.164, 16.27], [-7.929, 7.771, 16.263], [-12.792, 7.872, 16.467], [-12.006, 5.207, 15.707], [-15.466, 7.996, 16.218], [-13.887, 10.516, 16.538], [-19.314, 10.168, 16.506], [-18.318, 7.75, 15.991], [-16.587, 10.288, 16.258], [-22.046, 9.96, 16.271], [-21.27, 7.617, 16.366], [-24.553, 10.148, 15.746], [-22.899, 12.423, 16.226], [-27.121, 10.358, 16.577], [-25.296, 12.707, 16.338], [-9.632, 8.996, 18.3], [-8.818, 6.566, 18.392], [-7.96, 4.053, 18.433], [-12.148, 9.08, 18.362], [-11.361, 6.474, 18.292], [-14.83, 9.08, 18.359], [-13.945, 6.644, 18.426], [-18.332, 11.46, 18.327], [-17.452, 9.039, 18.256], [-16.595, 6.597, 18.288], [-21.05, 11.405, 18.377], [-20.16, 8.935, 18.386], [-23.636, 11.392, 18.303], [-22.784, 8.957, 18.332], [-26.165, 11.489, 18.405], [-25.306, 8.995, 18.298], [-10.532, 7.771, 20.387], [-9.672, 5.306, 20.387], [-7.921, 7.771, 20.387], [-13.142, 7.771, 20.387], [-12.282, 5.306, 20.387], [-15.752, 7.771, 20.387], [-14.002, 10.235, 20.387], [-19.222, 10.235, 20.387], [-18.363, 7.771, 20.387], [-16.612, 10.235, 20.387], [-21.833, 10.235, 20.387], [-20.973, 7.771, 20.387], [-24.443, 10.235, 20.387], [-22.693, 12.7, 20.387], [-27.053, 10.235, 20.387], [-25.303, 12.7, 20.387], [-9.656, 9.003, 22.491], [-8.797, 6.538, 22.491], [-7.937, 4.074, 22.491], [-12.267, 9.003, 22.491], [-11.407, 6.538, 22.491], [-14.877, 9.003, 22.491], [-14.017, 6.538, 22.491], [-18.347, 11.468, 22.491], [-17.487, 9.003, 22.491], [-16.628, 6.538, 22.491], [-20.958, 11.468, 22.491], [-20.098, 9.003, 22.491], [-23.568, 11.468, 22.491], [-22.708, 9.003, 22.491], [-26.178, 11.468, 22.491], [-25.318, 9.003, 22.491]]}, "notes_on_the_results": {"warnings": ["The ceramic itself would cleave for less than the work of adhesion, at 3.91 J/m².", "By PET-MAD's energies of known phases, these two would react, by 0.37 eV an atom. This is their contact before any new phase has grown."]}, "run_times": ["search of a film's placings with PET-MAD (136 atoms): 85 s on 16 vCPUs (Intel Xeon).", "r²SCAN+rVV10 relaxation of a slab, 5 runs (64 to 136 atoms): 55 to 1,013 s each on 16 vCPUs (AMD EPYC)."]}